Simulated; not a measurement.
{"formula": "CuNb3O8", "space_group": "P2_1/c", "property": "relaxed structure and ground state", "method": {"name": "BLYP", "program": "dft", "in_general": "The crystal is relaxed with density functional theory in a plane-wave PAW code, using BLYP, a GGA functional, with spin. DFT starts from a learned potential's guess (PET-MAD or PET-OMat) where that lies near the starting structure, and from the starting structure too where the guess goes far. A few collinear magnetic orders are tried wherever a moment survives, and the relaxation keeps the starting symmetry unless such an order lowers it. All this is at 0 K, for perfectly ordered crystals, without zero-point energy, spin–orbit coupling, a Hubbard U or long-range dispersion forces."}, "structure": {"cell": {"a": 7.754, "b": 5.119, "c": 15.705, "beta": 106.54}, "sites": [["Cu", "4e", 0.2187, 0.2397, 0.0721], ["Nb", "4e", 0.0177, 0.7358, 0.1659], ["Nb", "4e", 0.2518, 0.7421, 0.4236], ["Nb", "4e", 0.4966, 0.234, 0.3336], ["O", "4e", -0.0035, 0.0583, 0.1004], ["O", "4e", 0.0804, 0.5879, 0.7821], ["O", "4e", 0.1453, 0.0636, 0.4484], ["O", "4e", 0.2316, 0.6009, 0.1534], ["O", "4e", 0.2891, 0.0813, 0.8469], ["O", "4e", 0.3458, 0.6054, 0.5376], ["O", "4e", 0.4234, 0.0624, 0.224], ["O", "4e", 0.4526, 0.573, 0.8994]], "relaxed_in": "BLYP", "starting_structure": "a calculated one from the Materials Project", "before_relaxation": {"space_group": "P2_1/c", "cell": {"a": 7.662, "b": 5.101, "c": 15.563, "beta": 107.17}, "sites": [["Cu", "4e", 0.2339, 0.2418, 0.0778], ["Nb", "4e", 0.0171, 0.7404, 0.1649], ["Nb", "4e", 0.2486, 0.7458, 0.4241], ["Nb", "4e", 0.492, 0.2355, 0.3327], ["O", "4e", 0.0027, 0.067, 0.0993], ["O", "4e", 0.0844, 0.585, 0.784], ["O", "4e", 0.1484, 0.0722, 0.4522], ["O", "4e", 0.2338, 0.5978, 0.1534], ["O", "4e", 0.2803, 0.0804, 0.8453], ["O", "4e", 0.348, 0.5996, 0.5389], ["O", "4e", 0.4165, 0.0695, 0.2192], ["O", "4e", 0.4578, 0.5749, 0.9]]}}, "values": {"volume_Å3_per_atom": 12.45, "density_g_per_cm3": 5.23, "formation_energy_eV_per_atom": -2.496, "band_gap_eV": 0.83, "least_direct_gap_eV": 0.88, "magnetic_order": "none"}, "notes_on_the_results": {"notes": ["Relaxed CuNb₃O₈: space group P2_1/c, 48 atoms in the primitive cell, 12.45 Å³ per atom, 5.23 g/cm³", "Neighbours: Cu has 6 O (4 at 2.11 to 2.23 and 2 at 2.62 to 2.64 Å) [CuO₆ octahedron, uneven bonds, angles 70 to 112°; 2 more O at 3.14 to 3.21 Å]. Nb1 and Nb2 have 6 O (5 at 1.86 to 2.12 and 1 at 2.40 to 2.51 Å) [NbO₆ octahedron, uneven bonds, angles 73 to 106°]. Nb3 has 6 O at 1.87 to 2.20 Å [NbO₆ octahedron, uneven bonds, angles 76 to 107°]. O1 and O3 have 2 Nb at 1.93 to 2.08 Å and 1 Cu at 2.11 to 2.12 Å. O2 has 3 Nb (1 at 1.97, 1 at 2.08 and 1 at 2.40 Å, the nearest two 135° apart). O4 and O6 have 2 Nb (1 at 1.86 to 1.87 and 1 at 2.17 to 2.20 Å) and 1 Cu at 2.16 to 2.23 Å. O5 has 3 Nb (1 at 1.93, 1 at 2.12 and 1 at 2.51 Å, the nearest two 134° apart). O7 and O8 have 2 Nb at 1.87 to 2.09 Å (137 to 139° apart) and 1 Cu at 2.62 to 2.64 Å. The shortest Nb–Nb distance is 3.32 Å and Cu–Nb 3.41 Å.", "Formation energy: −2.496 eV per atom, from fcc Cu (space group Fm-3m), bcc Nb (space group Im-3m) and O₂ molecules.", "Magnetism: no moments. No lower state came from starting with parallel or opposed spins.", "Band gap (BLYP): 0.83 eV, indirect, from the zone-boundary point k = (0.5, 0.5, −0.5) to a point near k = (0, 0.29, 0). The least direct gap is 0.88 eV, at a point near k = (0.32, 0.22, −0.44). Here k is in the reciprocal axes of the conventional cell."]}, "run_times": {"this_calculation": ["The learned potential PET-MAD, first guess at the structure, which DFT may not use (48 atoms): 20 s on 4 vCPUs (Intel Xeon).", "BLYP single point, 4 runs (48 atoms): from 14 s (72 k-points) to 49 s (24 k-points, spin-polarised, light settings) on 16 vCPUs (AMD EPYC), summing to 1.7 min.", "BLYP single point (48 atoms, 24 k-points, light settings): 38 s on 4 vCPUs (Intel Xeon).", "BLYP relaxation (48 atoms, 36 k-points, 10 steps): 34 s on 16 vCPUs (AMD EPYC).", "BLYP single point with band energies, 3 runs (48 atoms, 40 k-points): from 17 s (bands at 15 k-points) to 2.5 min (bands at 102 k-points) on 16 vCPUs, summing to 3.4 min.", "Together these used 95 vCPU-minutes."]}}